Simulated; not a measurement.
{"formula": "CsKTiSe3", "space_group": "C2/m", "property": "refractive index and optical absorption", "method": {"name": "r²SCAN+rVV10 by independent particles, moved to HSE06's gap, without excitons, local fields, phonons or spin–orbit coupling", "program": "dft", "known_error": "In our tests on 54 crystals with direct gaps over 1.2 eV, it missed the refractive index measured below the gap by 3% on average, while Abbe numbers were about a quarter too high, and absorption near the edge was often only half the measured."}, "notes": ["The onsets share the error of HSE06's gap. In our tests on 150 semiconductors to which it gave 1 to 4 eV, HSE06 missed the measured gap by 0.3 eV on average, and was up to about 1 eV too narrow in ionic ones.", "The remaining notes are on the crystal's structure and ground state.", "The gap in r²SCAN+rVV10 is typically 20 to 30% too narrow, by our tests."], "caution": "Some of these results are doubtful; see the notes after them.", "values": {"refractive_index_at_long_wavelengths": 2.15, "electronic_permittivity": 4.62, "refractive_index_at_589_nm": 2.4, "refractive_index_at_589_nm_by_polarisation": {"along b": 2.28, "at 3° from a": 2.4, "nearly perpendicular to the ab plane": 2.52}, "birefringence_at_long_wavelengths": 0.215, "birefringence_at_589_nm": 0.246, "abbe_number": null, "onset_of_direct_absorption_at_1_per_μm_eV": 2.18, "onset_above_band_gap_eV": 0.11, "onset_of_direct_absorption_at_10_per_μm_eV": 3.08, "direct_absorption_at_589_nm_per_μm": 0.094, "efficiency_of_an_ideal_solar_cell_0.5_μm_thick_by_direct_absorption_percent": 17.5}, "structure": {"cell": {"a": 13.989, "b": 7.189, "c": 10.174, "beta": 126.28}, "sites": [["Cs", "4i", 0.1943, 0, 0.8241], ["K", "4i", 0.4167, 0, 0.6408], ["Ti", "4i", 0.123, 0, 0.1884], ["Se", "4g", 0, 0.2535, 0], ["Se", "4i", 0.1249, 0, 0.418], ["Se", "4i", 0.3133, 0, 0.254]], "relaxed_in": "r²SCAN+rVV10", "starting_structure": "a guess, made by putting other elements into another crystal's structure, and relaxing or resizing it with learned potentials"}, "ground_state": {"method": "r²SCAN+rVV10", "program": "dft", "energy_above_hull_meV_per_atom": 14, "magnetic_order": "none"}, "notes_on_the_results": {"notes": ["Every transition is moved up by 0.67 eV, which makes the least direct gap 2.07 eV, as in HSE06. That is also its band gap.", "The transition across r²SCAN+rVV10's least direct gap, at Γ, is forbidden or nearly so: its Kane energy 2|p|²/m is under 0.01 eV. The first transition at that point whose mean Kane energy is 1 eV or more lies 1.88 eV higher.", "Some polarisation reaches 1 per μm at 2.15 eV, and at 3.06 eV all of them do, a spread of 0.90 eV. The first polarisation lies nearly perpendicular to the ab plane and the last at 18° from a, 77° apart.", "Up to 9 eV, the mean ε₂, smoothed by 0.1 eV, has 6 peaks, of which the lowest in energy and the most prominent are 0.79 at 2.5 eV, 8.0 at 3.9 eV, 4.7 at 4.9 eV and 3.6 at 6.5 eV.", "Light of 589 nm lies above the direct gap, so the index there is the real part of a complex one, which we haven't tested and which can change fast with the wavelength. The mean index rises by 0.0978 from 656 to 486 nm, for an Abbe number of 14.4, which doesn't count, since the crystal absorbs at or near those wavelengths.", "Sunlight (AM1.5G) offers 13.0 mA/cm² above the band gap of 2.07 eV, of which a film 500 nm thick on a mirror, with no reflection at its front, absorbs 10.8. With only the radiative loss of a perfect absorber with that gap, a film's efficiency would be 17.5%."]}, "run_times": {"this_property": ["HSE06 single point with band energies (12 atoms, 45 k-points, bands at 7 k-points): 28 s on 32 vCPUs (AMD EPYC).", "r²SCAN+rVV10 single point with independent-particle optics (12 atoms, 45 k-points, 159 bands, k·p interpolation between the k-points): 2.4 min on 4 vCPUs (AMD EPYC).", "r²SCAN+rVV10 single point with independent-particle optics (12 atoms, 45 k-points, 1 k-point for the optics, 31 empty bands): 42 s on 4 vCPUs (AMD EPYC).", "Together these used 27 vCPU-minutes."]}}